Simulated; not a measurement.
{"material": "amorphous Si₈₀Na₁₅Zn₅ oxide", "family": "silicate glasses and oxynitrides", "design": {"base": "Si", "second": "Na", "second_percent": 15, "third": "Zn", "third_percent": 5, "fourth": null, "fourth_percent": 0, "nitrogen": 0}, "nominal_atomic_percent": {"Na": 5.5, "O": 63.3, "Si": 29.36, "Zn": 1.83}, "method": "One cell of this glass, which learned potentials quenched from the melt and DFT then relaxed. One cell's values scatter about the glass's. Springs kept the hot anions from pairing. So fast a quench leaves more disorder than a real glass has, and the composition may really crystallise or unmix. VASP then calculated the cells in r²SCAN+rVV10 at one k-point, without spin. A cell counts as relaxed if no force is over 0.15 eV/Å. A learned potential proposes how the ions follow a strain or a field, and directions in which it slides are pinned. That can leave one cell's modulus a fifth too high. The moduli are Voigt's averages, an upper bound. Neighbours are counted within 1.32 times the cation's usual distance to its three nearest anions, and their means are over the cations. The mean bond length averages each kind of bond's median. The formation energy is from the elements' crystals and molecules, whose runs had their own cutoff and k-meshes, with no correction. The electrons' responses are plain r²SCAN's. The spectrum is of independent electrons on a finer mesh, with the empty bands raised by HSE06's shift. Tauc's line is fitted where α is 30,000 to 200,000 per cm, and no gap is given where it ends well below the cells' lowest transitions. The index is at 633 nm, from ε∞ in a finite field, with that spectrum's dispersion.", "check_against_measurements": {"summary": "Against measurements on dense films and bulk glasses of oxides and oxynitrides, this method's mean error, and its root-mean-square error in a change, were: density 1% low and 5% (45 cases); Young's modulus 18% low and 21% (29 cases); index 1% high and 3% (34 cases); dielectric constant κ 3% low and 37% (76 cases); Tauc gap 13% low and 23% (31 cases, and 1 with no value). Over amorphous materials of all sorts, they were 1% high and 2% for 50 bond lengths, and 1% high and 13% for 53 coordination numbers. No formation energy or thermal conductivity was compared.", "properties": {"density": {"bar": "met", "least_change_taken_as_resolved": "12%"}, "Young's modulus": {"bar": "missed, with an error in a change of 21% (23% among films), against a bar of 11% and 64% for predicting no change", "least_change_taken_as_resolved": "26%"}, "refractive index": {"bar": "missed, with an error in a change of 4.1% among films, against a bar of 3.5% and 19% for predicting no change", "least_change_taken_as_resolved": "7%"}, "dielectric constant κ": {"bar": "missed, with an error in a change of 37% (45% among films), against a bar of 15% and 90% for predicting no change", "least_change_taken_as_resolved": "45%"}, "Tauc gap": {"bar": "missed, with an error in a change of 23%, against a bar of 9% and 39% for predicting no change", "least_change_taken_as_resolved": "26%"}, "mean bond length": {"bar": "missed, with an error in a change of 2.7% among films, against a bar of 2% and 22% for predicting no change", "least_change_taken_as_resolved": "4%"}, "mean coordination number": {"bar": "missed, with an error in a change of 13% (15% among films), against a bar of 10% and 69% for predicting no change", "least_change_taken_as_resolved": "17%"}}}, "atoms_in_the_cell": {"Na": 6, "O": 64, "Si": 30, "Zn": 1}, "density_g_per_cm3": 2.353, "youngs_modulus_gpa": 66.649, "mean_coordination": 4.216, "mean_bond_length_angstrom": 1.803, "formation_energy_ev_per_atom": -2.906, "bulk_modulus_gpa": 43.175, "shear_modulus_gpa": 26.816, "failures": [], "structure_from_the_learned_potential": {"cubic_cell_side_angstrom": 11.367, "positions_angstrom": {"Na": [[9.869, 11.223, 10.484], [5.886, 11.293, 5.165], [0.837, 9.802, 6.354], [2.454, 1.216, 4.8], [4.043, 11.039, 7.797], [5.265, 3.811, 5.103]], "O": [[2.644, 7.917, 4.952], [9.287, 2.365, 3.163], [0.669, 3.587, 6.28], [2.189, 9.438, 8.105], [9.725, 7.737, 7.446], [2.752, 5.159, 6.763], [5.502, 0.007, 2.53], [1.841, 1.582, 0.3], [2.188, 8.416, 0.839], [0.329, 9.957, 10.838], [10.16, 5.441, 6.266], [9.945, 11.156, 3.27], [3.821, 8.578, 10.109], [7.252, 3.583, 3.636], [9.071, 2.548, 10.245], [3.494, 2.653, 9.759], [10.714, 6.092, 2.22], [5.83, 0.877, 7.174], [9.893, 3.43, 7.951], [2.786, 0.195, 9.617], [5.302, 2.576, 2.298], [8.184, 7.685, 9.571], [6.032, 5.035, 1.8], [4.382, 4.608, 11.189], [1.458, 5.513, 4.606], [9.914, 10.768, 5.899], [4.323, 9.253, 3.511], [3.092, 1.142, 2.562], [4.548, 4.828, 8.581], [0.682, 7.299, 6.48], [7.073, 7.833, 7.208], [3.083, 10.55, 5.493], [4.392, 1.067, 0.283], [4.391, 6.977, 0.873], [9.038, 7.845, 3.132], [4.616, 9.559, 0.93], [6.709, 8.948, 2.444], [1.41, 10.684, 1.755], [2.151, 4.846, 9.704], [0.457, 1.544, 2.62], [0.201, 5.758, 11.155], [10.839, 11.178, 8.309], [10.069, 3.918, 0.885], [1.595, 7.397, 9.645], [11.041, 8.667, 1.616], [7.955, 9.739, 4.563], [8.522, 0.988, 7.45], [4.996, 8.757, 5.92], [7.572, 3.001, 0.991], [5.258, 6.091, 6.308], [7.226, 2.92, 8.444], [3.675, 7.269, 7.952], [8.522, 9.89, 8.114], [9.612, 3.056, 5.381], [7.991, 0.889, 4.63], [7.181, 2.763, 5.886], [9.74, 1.27, 0.968], [6.845, 7.376, 4.607], [3.021, 3.283, 4.959], [8.404, 5.025, 9.42], [0.191, 7.8, 4.022], [11.271, 5.823, 8.563], [6.482, 6.202, 10.849], [8.999, 6.268, 0.266]], "Si": [[3.719, 8.356, 0.331], [3.646, 4.236, 9.8], [0.897, 9.422, 0.846], [3.675, 9.173, 5.003], [6.597, 3.551, 2.167], [3.12, 1.344, 10.631], [10.335, 5.499, 0.775], [0.973, 5.932, 9.768], [5.302, 9.756, 2.353], [10.796, 6.572, 7.215], [8.983, 10.995, 4.577], [10.594, 7.614, 2.741], [10.437, 3.842, 6.476], [8.009, 6.279, 10.354], [5.331, 5.72, 0.5], [2.781, 8.213, 8.907], [1.677, 0.899, 1.758], [8.351, 8.288, 8.082], [10.219, 1.246, 2.556], [2.004, 4.288, 5.591], [1.279, 7.064, 4.973], [8.639, 3.48, 8.97], [6.039, 7.512, 6.019], [7.648, 8.421, 3.66], [4.051, 5.822, 7.4], [8.266, 2.579, 4.566], [4.585, 1.205, 1.873], [9.489, 11.076, 7.482], [9.084, 2.711, 0.483], [7.091, 1.812, 7.228]], "Zn": [[1.135, 10.652, 9.24]]}}, "structure_relaxed_by_dft": {"cubic_cell_side_angstrom": 11.346, "positions_angstrom": {"Na": [[9.815, 11.19, 10.455], [5.868, 11.268, 5.148], [0.827, 9.765, 6.333], [2.355, 1.204, 4.789], [4.009, 11.035, 7.767], [5.246, 3.786, 5.074]], "O": [[2.658, 7.879, 4.937], [9.264, 2.358, 3.15], [0.676, 3.566, 6.276], [2.185, 9.436, 8.075], [9.707, 7.725, 7.407], [2.762, 5.125, 6.74], [5.511, 0.015, 2.534], [1.851, 1.605, 0.311], [2.182, 8.417, 0.822], [0.3, 9.94, 10.808], [10.139, 5.419, 6.239], [9.929, 11.128, 3.27], [3.823, 8.551, 10.074], [7.265, 3.612, 3.638], [9.042, 2.526, 10.227], [3.488, 2.644, 9.729], [10.705, 6.067, 2.234], [5.802, 0.876, 7.154], [9.872, 3.421, 7.942], [2.796, 0.168, 9.638], [5.301, 2.588, 2.331], [8.191, 7.666, 9.554], [6.027, 5.044, 1.803], [4.37, 4.605, 11.172], [1.453, 5.487, 4.593], [9.893, 10.748, 5.89], [4.31, 9.24, 3.491], [3.094, 1.134, 2.574], [4.554, 4.82, 8.565], [0.699, 7.266, 6.477], [7.061, 7.828, 7.196], [3.052, 10.526, 5.475], [4.404, 1.096, 0.298], [4.381, 6.979, 0.883], [9.024, 7.828, 3.125], [4.608, 9.565, 0.912], [6.698, 8.928, 2.423], [1.391, 10.676, 1.745], [2.152, 4.847, 9.676], [0.463, 1.554, 2.633], [0.198, 5.758, 11.136], [10.83, 11.185, 8.291], [10.069, 3.894, 0.883], [1.582, 7.395, 9.611], [11.025, 8.643, 1.618], [7.926, 9.718, 4.555], [8.497, 0.994, 7.436], [4.991, 8.749, 5.899], [7.558, 2.999, 0.994], [5.259, 6.076, 6.29], [7.197, 2.919, 8.433], [3.655, 7.253, 7.913], [8.523, 9.877, 8.113], [9.612, 3.009, 5.378], [7.96, 0.888, 4.622], [7.166, 2.772, 5.877], [9.728, 1.253, 0.966], [6.832, 7.35, 4.59], [3.015, 3.253, 4.926], [8.391, 5.013, 9.418], [0.192, 7.786, 4.03], [11.238, 5.804, 8.545], [6.462, 6.201, 10.824], [8.974, 6.245, 0.292]], "Si": [[3.714, 8.353, 0.321], [3.643, 4.229, 9.78], [0.883, 9.409, 0.838], [3.665, 9.154, 4.985], [6.596, 3.566, 2.176], [3.129, 1.346, 10.623], [10.321, 5.48, 0.786], [0.967, 5.927, 9.746], [5.295, 9.743, 2.34], [10.774, 6.551, 7.194], [8.956, 10.973, 4.57], [10.578, 7.592, 2.745], [10.421, 3.821, 6.467], [7.996, 6.269, 10.349], [5.316, 5.72, 0.505], [2.775, 8.203, 8.874], [1.68, 0.91, 1.762], [8.343, 8.275, 8.068], [10.204, 1.239, 2.555], [2.005, 4.262, 5.57], [1.286, 7.039, 4.965], [8.615, 3.47, 8.959], [6.032, 7.5, 6.002], [7.631, 8.399, 3.645], [4.051, 5.805, 7.38], [8.253, 2.577, 4.558], [4.589, 1.218, 1.893], [9.474, 11.071, 7.472], [9.071, 2.697, 0.486], [7.064, 1.814, 7.215]], "Zn": [[1.132, 10.637, 9.228]]}}, "run_times": ["melt and quench on the learned potential PET-MAD-S 1.6 (with VASP's single points, to correct its pressure), 6 runs (97 to 103 atoms): 7,587 to 8,446 s each on 4 vCPUs (AMD EPYC).", "r²SCAN+rVV10 relaxation in VASP, 6 runs (97 to 103 atoms): 461 to 1,259 s each on 16 vCPUs (AMD EPYC, Intel Xeon).", "r²SCAN response to a field in VASP, 4 runs (97 to 103 atoms): 1,362 to 1,969 s each on 16 vCPUs (AMD EPYC, Intel Xeon).", "r²SCAN+rVV10 force constants in VASP, 4 runs (97 to 103 atoms): 1,179 to 1,460 s each on 16 vCPUs (AMD EPYC, Intel Xeon).", "r²SCAN+rVV10 elastic constants in VASP, 6 runs (97 to 103 atoms): 1,541 to 2,116 s each on 16 vCPUs (AMD EPYC, Intel Xeon).", "HSE06 levels in VASP, 4 runs (97 to 103 atoms): 175 to 893 s each on 16 vCPUs (AMD EPYC, Intel Xeon).", "r²SCAN optical spectrum in VASP, 4 runs (97 to 103 atoms): 430 to 889 s each on 16 vCPUs (AMD EPYC, Intel Xeon).", "r²SCAN response to a field in VASP (again, by damped steps, as the Born charges had missed their sum rule), 2 runs (97 to 100 atoms): 1,471 to 1,617 s each on 16 vCPUs (AMD EPYC, Intel Xeon)."]}